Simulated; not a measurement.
{"material": "Ni₂In with Pd on 5 of 16 Ni sites", "family": "alloyed compounds of solder joints and wire bonds", "design": {"compound": "Ni2In", "pad_additive": "Pd", "pad_percent": 30, "solder_additive": "none", "solder_percent": 10}, "formula": "Ni11Pd5In8", "started_from": "a measured structure of the plain compound (source paper unknown; Crystallography Open Database 7063465)", "space_group_of_that_start": "P6_3/mmc", "method": "r²SCAN, at 0 K, with the cell and atoms relaxed and without spin–orbit coupling", "check_against_measurements": {"summary": "For plain compounds the change of volume passed its check against diffraction, where differences between two missed by 1.6 percentage points (root mean square, 106 crystals), or 2.1 for those of Fe and Co (19). So did an additive's effect on it in alloys without Fe or Co, missing by 0.8 in 10 series. The heat was compared with calorimetry on 52 crystals, and on 11 additions, whose effects it missed by 3.7 kJ for each mole of atoms, against a bar of 2.5, and the energy above rivals is unchecked.", "properties": {"change of volume": {"bar": "missed, with an error in an additive's effect of 1.01 percentage points in alloys with Fe or Co, the only ones that missed, against a bar of 1 and 1.7 for predicting no change", "least_change_taken_as_resolved": "2.2 percentage points"}, "heat of reaction": {"bar": "missed, with an error in a change of 11 kJ for each mole of atoms, against a bar of 8 and 27 for predicting no change", "least_change_taken_as_resolved": "11.1 kJ/mol of atoms"}}}, "warnings": "The compound is in the lowest of the ordered structures that were tried, which isn't always the one that is known, and it may form only when hot or under pressure. Most measured compounds of Cu, Ni, Fe and Co give out more heat than is calculated, so a positive heat needn't mean that one doesn't form. The rivals are the elements and a list of binary compounds, calculated in the same way, with no solid solutions or ternary compounds. Phonons aren't tested.", "volume_change_on_forming_from_the_solid_elements_percent": -13.41, "heat_of_formation_kJ_per_mole_of_atoms": -19.63, "energy_above_its_rivals_kJ_per_mole_of_atoms": 9.46, "rivals_lowest_mixture_by_shares_of_the_atoms": {"Ni": 0.437, "NiIn": 0.042, "Pd2In3": 0.521}, "largest_move_of_an_atom_on_relaxing_angstrom": 0.45, "largest_strain_of_the_cells_shape_percent": 17.8, "passes_the_test_of_stability": false, "test_of_stability": "On relaxing, no atom moves by over 0.6 Å and the cell's shape strains by at most 12%. The crystal also lies at most 5 kJ for each mole of atoms above its rivals, or, if the compound without additives already lies above its own rivals, at most 5 kJ more than that.", "volume_cubic_angstrom_per_atom": 14.449, "density_g_per_cm3": 10.038, "structure_before_relaxing": {"cell_angstrom": [[6.8627, 0.0, 0.0], [-1.363, 6.726, 0.0], [-2.7499, -3.363, 7.5243]], "symbols": ["Ni", "Ni", "Ni", "Ni", "In", "In", "Ni", "Ni", "Ni", "Ni", "In", "In", "Pd", "Ni", "Ni", "Pd", "In", "In", "Pd", "Ni", "Pd", "Pd", "In", "In"], "fractional_positions": [[0.0, 0.0, 0.0], [0.25, 0.75, 0.0], [0.29167, 0.04167, 0.33333], [0.70833, 0.95833, 0.16667], [0.54167, 0.79167, 0.33333], [0.45833, 0.20833, 0.16667], [0.0, 0.0, 0.5], [0.25, 0.75, 0.5], [0.29167, 0.04167, 0.83333], [0.70833, 0.95833, 0.66667], [0.54167, 0.79167, 0.83333], [0.45833, 0.20833, 0.66667], [0.5, 0.5, 0.0], [0.75, 0.25, 0.0], [0.79167, 0.54167, 0.33333], [0.20833, 0.45833, 0.16667], [0.04167, 0.29167, 0.33333], [0.95833, 0.70833, 0.16667], [0.5, 0.5, 0.5], [0.75, 0.25, 0.5], [0.79167, 0.54167, 0.83333], [0.20833, 0.45833, 0.66667], [0.04167, 0.29167, 0.83333], [0.95833, 0.70833, 0.66667]]}, "structure_after_relaxing": {"cell_angstrom": [[6.3274, -0.0545, -0.0166], [-1.2807, 7.6523, 0.6529], [-2.525, -3.0975, 6.9138]], "symbols": ["Ni", "Ni", "Ni", "Ni", "In", "In", "Ni", "Ni", "Ni", "Ni", "In", "In", "Pd", "Ni", "Ni", "Pd", "In", "In", "Pd", "Ni", "Pd", "Pd", "In", "In"], "fractional_positions": [[0.00135, -0.00284, -0.00072], [0.2561, 0.77649, 0.00818], [0.33638, 0.01155, 0.33575], [0.65919, 0.9867, 0.16124], [0.55781, 0.76364, 0.33095], [0.44958, 0.24054, 0.17268], [0.00028, 0.00321, 0.50133], [0.25224, 0.77246, 0.50613], [0.33757, 0.01129, 0.8383], [0.66077, 0.98871, 0.6626], [0.55726, 0.76272, 0.82943], [0.44184, 0.23702, 0.66938], [0.5051, 0.50096, 0.00574], [0.74202, 0.22437, -0.00742], [0.84414, 0.50896, 0.33812], [0.15559, 0.48992, 0.16623], [0.04545, 0.23721, 0.31897], [0.94705, 0.76147, 0.18274], [0.509, 0.50106, 0.49818], [0.7425, 0.22513, 0.49084], [0.84131, 0.51375, 0.83898], [0.15795, 0.48712, 0.65655], [0.05071, 0.2381, 0.8241], [0.94887, 0.76047, 0.67174]]}, "additives_sites": "One ordered arrangement, the lowest that the learned potential PET-MAD found on relaxing candidates. It also gave the starting volume.", "unused_percentage": "Where the design's additive is \"none\", nothing is added, and the percentage beside it has no effect.", "run_times": ["search of arrangements with the learned potential PET-MAD (24 atoms): 134 s on 16 vCPUs (AMD EPYC).", "r²SCAN relaxation of the cell (24 atoms): 5,365 s on 16 vCPUs (Intel Xeon).", "r²SCAN relaxation of the cell (24 atoms): 415 s on 60 vCPUs (Intel Xeon).", "r²SCAN bands in the DFT code (24 atoms): 127 s on 60 vCPUs (Intel Xeon)."]}